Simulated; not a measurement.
{"film": "amorphous In–Ga–Zn oxide (In:Ga:Zn = 5:1:3)", "defect": "none", "method": "Plane-wave PAW DFT in VASP 6.6.1, with the potentials In_d, Ga_d_GW, Zn, O and H, at 450 eV, in a periodic amorphous cell of about 72 metal atoms, made self-consistent at the one k-point (¼, ¼, ¼). Each run begins with a rough one in PBEsol, which in a charged cell gives a BRMIX warning, as it starts from neutral atoms. Every run is a single point at a structure that r²SCAN relaxed in our DFT code, in a cell that a learned potential had quenched. r²SCAN and LAK are meta-GGAs, and HSE06 is a screened hybrid. A shift is a core electron's binding energy, as XPS sees it, less its element's mean in the perfect cell. An initial-state shift has no hole, and is that of the depth of r²SCAN's 1s level, for the metals too. A shift with the hole comes from the cost in total energy of taking an electron from one atom's O 1s, In 3d, Ga 2p or Zn 2p shell and out of the cell, while the valence electrons relax, without spin, and the atoms and the other core electrons are held. That cost less the 1s level's depth is set against its mean over eight O, or two atoms of that metal, drawn at random from the perfect cell, and the difference is added to the initial-state shift. So a cell's drawn atoms of one element have the same mean shift in every method, and the methods' agreement on the metals is partly by construction. The crystals were relaxed in r²SCAN in VASP, and then run likewise. In, Ga and Zn count as bonded to O within 2.65, 2.35 and 2.5 Å, and to H within 2.45, 2.2 and 2.25, and H to O within 1.3.", "film's_making": "The film is modelled by 6 cubic, periodic and stoichiometric cells of 168 atoms, with no surface and no hydrogen of their own. A learned potential cooled each from a melt, at 10 K/ps from 1,900 to 700 K, at no pressure. 2 more of this film's cells were dropped for beginning to crystallise. r²SCAN relaxed the cells to zero pressure, though a cube keeps a shear stress of about 1 GPa, and aged them: it put a vacancy (neutral, and +2) or a proton at each O, or a hydride beside each metal atom, relaxed, undid that and relaxed again, and kept any form that was over 0.04 eV lower with no O–O or metal–metal bond. A wider search can still find lower ones. A sputtered or ALD film isn't made so, and its structure may differ.", "known_errors": "An initial-state shift can have the wrong sign beside a defect: in our first 450 or so defects, r²SCAN's hole added 0.4 to 1.0 eV at a hydroxyl, and took 0.3 to 1.0 eV from a metal with trapped electrons, 0.2 ± 0.1 from a hydride's metal and 0.1 ± 0.2 from an O beside a vacancy. Beside a charged defect that was alone, with no free carriers, the shifts would be roughly 0.2 eV higher for each positive charge and lower for each negative one, which can be 100% of them, and that isn't added. The few drawn atoms leave the zero of the shifts with a hole unsure by about 0.04 eV, or 8% of a shift of 0.5 eV. In five defects' cells, a cutoff of 600 eV or four k-points moved r²SCAN's shifts by at most 0.01 eV, or 2% of their mean size. Between gases, such shifts were within about 5% of those of PySCF with all electrons, though each metal had only two or three gases. No larger cell was tried, and no second code has repeated a film.", "lab_check": "Against hydroxyls' measured O 1s shifts in eight crystalline hydroxides and oxyhydroxides, r²SCAN's were 14% (0.16 eV) off on average, mostly too small, which passes our bar of 25%. LAK's and HSE06's were 12% off. In amorphous InGaZnO₄, ZnGa₂O₄ and ZnAl₂O₄, seven separations of O 1s from a metal's line, less the same in that metal's own oxide, were 92% (0.23 eV) off in r²SCAN, which misses that bar, though the sources themselves scatter by 0.1 to 0.3 eV. The shifts of metal–metal bonds in GaSe and InSe had the right sign and were 33% too small, but are too few for a test. No shift at a vacancy or a hydride was checked.", "summary_of": "XPS shifts", "density_g/cm³": 6.31, "cells": 6, "the Ga 2p shift of an atom drawn at random, with the hole, in eV": {"values": 12, "mean": {"r²SCAN": -0.08, "LAK": -0.08, "HSE06": -0.08}, "standard_deviation": {"r²SCAN": 0.25, "LAK": 0.26, "HSE06": 0.26}, "least": {"r²SCAN": -0.52, "LAK": -0.53, "HSE06": -0.53}, "most": {"r²SCAN": 0.34, "LAK": 0.33, "HSE06": 0.35}}, "the In 3d shift of an atom drawn at random, with the hole, in eV": {"values": 12, "mean": {"r²SCAN": -0.05, "LAK": -0.05, "HSE06": -0.05}, "standard_deviation": {"r²SCAN": 0.21, "LAK": 0.22, "HSE06": 0.22}, "least": {"r²SCAN": -0.39, "LAK": -0.41, "HSE06": -0.39}, "most": {"r²SCAN": 0.41, "LAK": 0.41, "HSE06": 0.43}, "mean_by_the_atom's_neighbours,_or_for_a_hydroxyl's_H_by_its_O's": {"5 O (7 values)": {"r²SCAN": -0.03, "LAK": -0.03, "HSE06": -0.02}, "6 O (5 values)": {"r²SCAN": -0.09, "LAK": -0.09, "HSE06": -0.1}}}, "the O 1s shift of an atom drawn at random, with the hole, in eV": {"values": 48, "mean": {"r²SCAN": -0.04, "LAK": -0.04, "HSE06": -0.04}, "standard_deviation": {"r²SCAN": 0.35, "LAK": 0.36, "HSE06": 0.36}, "least": {"r²SCAN": -0.88, "LAK": -0.89, "HSE06": -0.92}, "most": {"r²SCAN": 0.82, "LAK": 0.8, "HSE06": 0.81}, "mean_by_the_atom's_neighbours,_or_for_a_hydroxyl's_H_by_its_O's": {"In2Ga (6 values)": {"r²SCAN": 0.13, "LAK": 0.16, "HSE06": 0.14}, "In2GaZn (3 values)": {"r²SCAN": 0.29, "LAK": 0.3, "HSE06": 0.3}, "In2Zn (5 values)": {"r²SCAN": -0.5, "LAK": -0.5, "HSE06": -0.52}, "In2Zn2 (10 values)": {"r²SCAN": 0.03, "LAK": 0.02, "HSE06": 0.03}, "In3 (4 values)": {"r²SCAN": -0.5, "LAK": -0.48, "HSE06": -0.49}, "In3Zn (8 values)": {"r²SCAN": -0.12, "LAK": -0.13, "HSE06": -0.11}, "InGaZn2 (3 values)": {"r²SCAN": 0.24, "LAK": 0.25, "HSE06": 0.23}, "InZn3 (3 values)": {"r²SCAN": -0.04, "LAK": -0.06, "HSE06": -0.06}}}, "the Zn 2p shift of an atom drawn at random, with the hole, in eV": {"values": 12, "mean": {"r²SCAN": -0.06, "LAK": -0.06, "HSE06": -0.06}, "standard_deviation": {"r²SCAN": 0.25, "LAK": 0.25, "HSE06": 0.26}, "least": {"r²SCAN": -0.39, "LAK": -0.39, "HSE06": -0.42}, "most": {"r²SCAN": 0.57, "LAK": 0.58, "HSE06": 0.58}, "mean_by_the_atom's_neighbours,_or_for_a_hydroxyl's_H_by_its_O's": {"4 O (9 values)": {"r²SCAN": -0.05, "LAK": -0.05, "HSE06": -0.05}, "5 O (3 values)": {"r²SCAN": -0.12, "LAK": -0.1, "HSE06": -0.12}}}, "the binding energy of O 1s less Ga 2p's, less the same in crystalline β-Ga₂O₃, in eV": {"values": 6, "mean": {"r²SCAN": -0.39, "LAK": -0.38, "HSE06": -0.39}, "standard_deviation": {"r²SCAN": 0.12, "LAK": 0.11, "HSE06": 0.13}, "least": {"r²SCAN": -0.59, "LAK": -0.57, "HSE06": -0.62}, "most": {"r²SCAN": -0.25, "LAK": -0.25, "HSE06": -0.25}}, "the binding energy of O 1s less In 3d's, less the same in crystalline In₂O₃, in eV": {"values": 6, "mean": {"r²SCAN": 0.01, "LAK": 0.0, "HSE06": -0.02}, "standard_deviation": {"r²SCAN": 0.05, "LAK": 0.05, "HSE06": 0.05}, "least": {"r²SCAN": -0.05, "LAK": -0.05, "HSE06": -0.09}, "most": {"r²SCAN": 0.1, "LAK": 0.08, "HSE06": 0.06}}, "the binding energy of O 1s less Zn 2p's, less the same in crystalline ZnO, in eV": {"values": 6, "mean": {"r²SCAN": -0.47, "LAK": -0.46, "HSE06": -0.44}, "standard_deviation": {"r²SCAN": 0.09, "LAK": 0.09, "HSE06": 0.1}, "least": {"r²SCAN": -0.59, "LAK": -0.58, "HSE06": -0.55}, "most": {"r²SCAN": -0.39, "LAK": -0.37, "HSE06": -0.35}}}